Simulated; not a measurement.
{"formula": "Sr2B2O5", "space_group": "P2_1/c", "property": "dielectric response", "method": {"name": "r²SCAN perturbation theory, at 0 K", "program": "dft", "known_error": "In our tests against measurements, in r²SCAN, electronic permittivities of main-group and closed-shell compounds were typically 4% too high (65 crystals), and static ones under 20 were 4% off (85, mostly measured at room temperature)."}, "notes": ["The indices and the reflectance, at normal incidence, hold well below the gap and above the vibrations, and the polarisability is by Clausius and Mossotti's relation. A single permittivity is a mean over directions, and the single index and the reflectance follow from the mean electronic permittivity. The principal indices are listed lowest first, and the birefringence is their spread.", "Tensors have x along a and y in the plane of a and b, and a Born tensor is that of the atom at its site's listed position, with a row for each direction of the field. An element's sites are numbered in the structure's order.", "The listed frequencies are harmonic, at Γ and transverse, with each degenerate set given once. Stability away from Γ wasn't calculated.", "The remaining notes are on the crystal's structure and ground state.", "The gap in r²SCAN is typically 20 to 30% too narrow, by our tests."], "caution": "The crystal's structure or ground state is in some doubt; see the notes after the results.", "structure": {"cell": {"a": 7.768, "b": 5.337, "c": 11.877, "beta": 92.86}, "sites": [["Sr", "4e", 0.1186, 0.0459, 0.368], ["Sr", "4e", 0.376, 0.5883, 0.1604], ["B", "4e", 0.1602, 0.0451, 0.0837], ["B", "4e", 0.34, 0.5695, 0.4046], ["O", "4e", 0.0989, 0.5963, 0.6682], ["O", "4e", 0.1461, 0.2029, 0.5718], ["O", "4e", 0.2521, 0.6044, 0.5055], ["O", "4e", 0.3568, 0.1542, 0.8534], ["O", "4e", 0.3932, 0.7133, 0.8577]], "relaxed_in": "r²SCAN", "starting_structure": "a measured one from the Crystallography Open Database"}, "values": {"static_permittivity": 7.34, "electronic_permittivity": 2.73, "ionic_permittivity": 4.61, "refractive_index": 1.65, "principal_refractive_indices": [1.593, 1.679, 1.684], "birefringence": 0.091, "reflectance_below_the_gap": 0.061, "electronic_polarisability_Å3_per_formula_unit": 10.7, "static_permittivity_tensor": [[6.85, 0, -0.33], [0, 7.78, 0], [-0.33, 0, 7.41]], "electronic_permittivity_tensor": [[2.62, 0, -0.13], [0, 2.84, 0], [-0.13, 0, 2.74]], "born_charges_e": [{"site": "Sr1", "mean": 2.44, "tensor": [[2.46, -0.03, -0.04], [0.01, 2.47, 0.05], [-0.03, 0.14, 2.4]]}, {"site": "Sr2", "mean": 2.43, "tensor": [[2.46, -0.08, 0.09], [-0.05, 2.48, -0.02], [0.09, -0.04, 2.36]]}, {"site": "B1", "mean": 2.06, "tensor": [[1.26, -0.25, -0.92], [-0.18, 2.82, -0.3], [-0.97, -0.18, 2.1]]}, {"site": "B2", "mean": 2.02, "tensor": [[1.16, 0.14, -0.95], [0.24, 2.69, 0.01], [-0.97, 0.17, 2.22]]}, {"site": "O1", "mean": -1.81, "tensor": [[-1.51, 0.24, 0.33], [0.21, -1.82, -0.32], [0.35, -0.34, -2.11]]}, {"site": "O2", "mean": -1.8, "tensor": [[-1.37, -0.12, 0.04], [-0.1, -2.54, -0.07], [0.04, -0.09, -1.49]]}, {"site": "O3", "mean": -1.73, "tensor": [[-1.4, -0.29, 0.94], [-0.33, -1.47, 0.22], [0.97, 0.17, -2.33]]}, {"site": "O4", "mean": -1.78, "tensor": [[-1.48, -0.06, 0.24], [-0.06, -2.32, 0.27], [0.24, 0.32, -1.53]]}, {"site": "O5", "mean": -1.83, "tensor": [[-1.57, 0.37, 0.28], [0.37, -2.31, -0.25], [0.29, -0.28, -1.61]]}], "infrared_active_frequencies_cm-1": [71, 79, 108, 113, 117, 120, 127, 154, 160, 162, 174, 185, 188, 201, 203, 212, 226, 230, 231, 235, 246, 251, 255, 264, 268, 287, 313, 432, 445, 460, 460, 618, 621, 652, 657, 720, 723, 730, 734, 794, 794, 1012, 1012, 1120, 1183, 1246, 1274, 1348, 1355, 1378, 1379], "permittivity_that_each_adds": [0.01, 0.01, 0.0, 0.21, 0.05, 0.0, 0.0, 0.17, 0.51, 0.07, 0.29, 0.12, 0.05, 0.72, 0.0, 0.32, 0.27, 0.01, 0.04, 0.63, 0.41, 0.0, 0.03, 0.0, 0.02, 0.03, 0.04, 0.01, 0.0, 0.0, 0.0, 0.06, 0.0, 0.0, 0.01, 0.06, 0.0, 0.0, 0.01, 0.0, 0.0, 0.0, 0.01, 0.19, 0.03, 0.02, 0.01, 0.01, 0.01, 0.01, 0.13], "other_optical_frequencies_cm-1": [61, 65, 75, 87, 100, 111, 119, 120, 124, 130, 133, 161, 165, 179, 184, 188, 193, 200, 204, 207, 215, 224, 232, 244, 244, 249, 259, 271, 286, 302, 435, 448, 454, 470, 615, 616, 648, 650, 741, 742, 760, 760, 787, 795, 1011, 1013, 1123, 1130, 1243, 1245, 1344, 1359, 1363, 1364], "highest_polar_longitudinal_frequency_cm-1": 1491}, "ground_state": {"method": "r²SCAN", "program": "dft", "energy_above_hull_meV_per_atom": 3, "magnetic_order": "none"}, "notes_on_the_results": {"notes": ["Of the 4.61 that the ions add to the mean permittivity, 0.72 comes from the vibration at 201 cm⁻¹ (kinetic energy 50% O and 43% Sr), 0.63 from that at 235 cm⁻¹ (63% O, 26% Sr and 11% B) and 0.51 from that at 160 cm⁻¹ (55% O and 35% Sr). The lowest vibration that adds 0.1 or more is at 113 cm⁻¹ (69% Sr and 28% O), and adds 0.21. The polar vibrations' mean frequency, weighted by what each adds and taken over inverse squares, is 199 cm⁻¹.", "The lowest optical vibration's kinetic energy is 71% Sr and 25% O, and the highest one's 75% B and 25% O.", "The structure's symmetry forbids piezoelectricity.", "The remaining notes are on the crystal's structure and ground state.", "Learned potentials relaxed some other structures of this formula and put them higher, and DFT didn't calculate them, so one may still be lower."]}, "run_times": {"this_property": ["r²SCAN DFPT Γ-point phonons, permittivity and Born charges with their ground state (36 atoms, 24 k-points, further k-points of its own for the field's response): 1.9 min on 16 vCPUs (AMD EPYC)."]}}